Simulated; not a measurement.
{"formula": "YMn4Al8", "space_group": "I4/mmm", "property": "phonon-limited electrical resistivity", "method": {"name": "An attempt at harmonic phonons and their coupling to each spin's electrons by linear response in PBEsol, without spin–orbit coupling, and then at the Boltzmann equation with the spins held as they came out, whose result our own script scales to the converged plasma energies", "program": "dft"}, "notes": ["Magnons and disorder of the spins are left out. They add to the resistivity and mix the two spins' currents, the more so the nearer the ordering temperature is, which isn't calculated here.", "These numbers are for spins that are held in order, which can itself make directions differ. If the real crystal orders only below 300 K, or not at all, then at 300 K its current isn't polarised, and any disordered moments may scatter more than the phonons do.", "It's in PBEsol since we don't run r²SCAN's linear response on magnets.", "The remaining notes are on the crystal's structure and ground state.", "A non-collinear magnetic order, of which none was calculated, may be lower.", "r²SCAN can give a metal moments that are too large, or that the real one lacks, and can choose the wrong order."], "caution": "Some of these results are doubtful; see the notes after them.", "values": {"resistivity_300K_microohm_cm": null}, "structure": {"cell": {"a": 8.892, "c": 5.088}, "sites": [["Y", "2a", 0, 0, 0], ["Mn", "8f", 0.25, 0.25, 0.25], ["Al", "8i", 0.3421, 0, 0], ["Al", "8j", 0.2786, 0.5, 0]], "relaxed_in": "r²SCAN", "starting_structure": "a calculated one from the Materials Project"}, "ground_state": {"method": "r²SCAN", "program": "dft", "energy_above_hull_meV_per_atom": 0, "magnetic_order": "antiferromagnetic"}, "notes_on_the_results": {"notes": ["No value is given. PBEsol loses or turns 53% of its moments, so the response would be of another state than the ground state's. Either state may be the real one.", "The run's numbers follow all the same. They may be far off.", "The DFT code relaxed the crystal again in PBEsol, starting from the ground state's magnetic order, where its volume is 6.3% smaller. The moments within its atoms' spheres are 53% below the ground state's. Linear response gave its harmonic phonons and their coupling to each spin's electrons, on a mesh that stands for a supercell 12 Å wide.", "With the spins held as they came out, the Boltzmann equation gives a perfect crystal 46.5 μΩ cm from phonons at 300 K. The mean free path, weighted by the current, is 6.67 nm.", "Carriers, in PBEsol: those of each spin have a plasma energy of 1.66 eV and 0.23 states per eV per atom, with λ = 0.25 and λ_tr = 0.24. λ_tr counts each collision by how much it turns the current.", "The two spins conduct alike along every direction, so the current isn't polarised.", "By Drude's formula, the resistivity is scaled from the plasma energies on the Fermi surface's mesh to the converged ones. On half as many points along each axis of that mesh, it differs by 2%. For any spin that carries much of the current, the full mesh's density of states is within 3% of the converged one. The phonons' own mesh wasn't refined. At q = (0.5, 0, 0), q = (0.5, 0, 0.5), q = (0.5, 0.5, 0) and q = (0.5, 0.5, 0.5) in the reciprocal axes of the cell that is given, where a distortion would double the magnetic cell, the phonons are merely interpolated, so an instability there could be missed.", "The remaining notes are on the crystal's structure and ground state.", "Against the structure on which the magnetic orders were first compared, the lowest one's relaxation strains the crystal by up to 2.3% and shifts atoms by up to 0.04 Å."], "on_the_method": {"known_error": "It leaves out magnons and disorder of the spins, and in our tests it gave 0.24 to 0.79 times the measured resistivities of seven magnets that are ordered at 300 K, and Fe's current a polarisation of 21%, against 77% measured in a film (arXiv:2412.20531). Those runs had passed the checks that this one failed."}}, "run_times": {"this_property": ["PBEsol single point (26 atoms, 24 k-points, spin-polarised): 27 s on 4 vCPUs (Intel Xeon).", "PBEsol single point (26 atoms, 250 k-points, spin-polarised): 19 s on 16 vCPUs (AMD EPYC).", "PBEsol relaxation (26 atoms, 90 k-points, spin-polarised, 7 steps): 25 s on 16 vCPUs (AMD EPYC).", "PBEsol DFPT electron–phonon coupling with its ground state and Boltzmann resistivity (26 atoms, 108 k-points, 4-point q-mesh, 2,048-point fine k- and q-mesh, spin-polarised): 55 min on 60 vCPUs (Intel Xeon).", "Together these used 55 vCPU-hours."]}}